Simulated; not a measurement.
{"formula": "Sr2InSbS5", "space_group": "Cmc2_1", "property": "Raman spectrum", "method": {"name": "harmonic modes at Γ, from force constants by displacements in r²SCAN+rVV10, and Born charges and Raman tensors by perturbation theory in r²SCAN, with Placzek's formula for a powder's areas at 532 nm and 300 K, off resonance", "program": "The DFT code, with our own scripts for the modes, their symmetries and their areas", "known_error": "In our tests on 40 insulators, half of 110 measured Raman lines were met within 1.4%, and nine in ten within 7%; none of those crystals had an imaginary mode at Γ."}, "notes": ["Strongest means of largest area. Widths aren't calculated, and a narrow line may stand taller.", "A mode whose frequency is imaginary or zero has no Raman strength.", "Only a few kinds of bond are examined in naming a mode's motion, so it may also stretch others.", "Polar modes are given at their transverse frequencies, with only the Raman area that is scattered within about 15 cm⁻¹ of those. Their longitudinal and oblique waves scatter at other frequencies, and are left out of the lines, the total and the shares.", "A negative frequency is an imaginary one.", "Stability away from Γ wasn't calculated.", "The values leave out spin–orbit coupling.", "The remaining notes are on the crystal's structure and ground state.", "The gap in r²SCAN+rVV10 is typically 20 to 30% too narrow, by our tests."], "caution": "Some of these results are doubtful; see the notes after them.", "structure": {"cell": {"a": 4.04, "b": 17.689, "c": 12.366}, "sites": [["Sr", "4a", 0, 0.1104, 0], ["Sr", "4a", 0, 0.1297, 0.377], ["In", "4a", 0, 0.4433, 0.2373], ["Sb", "4a", 0, 0.2195, 0.6628], ["S", "4a", 0, 0.0429, 0.624], ["S", "4a", 0, 0.2806, 0.0179], ["S", "4a", 0, 0.3125, 0.323], ["S", "4a", 0, 0.3585, 0.6849], ["S", "4a", 0, 0.4942, 0.9111]], "relaxed_in": "r²SCAN+rVV10", "starting_structure": "a calculated one from the Alexandria database"}, "values": {"lines_allowed_by_symmetry": 51, "strongest_line_cm-1": null, "strongest_line_percent_of_area": null, "strongest_line_efficiency_1e-9_per_cm_per_sr": null, "total_efficiency_1e-9_per_cm_per_sr": null, "lines": [{"frequency_cm-1": -64, "symmetry": "B1", "area_percent_of_strongest": null, "kinetic_energy_and_motion": "S 51%, Sb 47%; stretches Sb–S"}, {"frequency_cm-1": -34, "symmetry": "A2", "area_percent_of_strongest": null, "kinetic_energy_and_motion": "Sb 84%; stretches Sb–S"}, {"frequency_cm-1": 49, "symmetry": "A1", "area_percent_of_strongest": null, "kinetic_energy_and_motion": "In 37%, Sb 26%, S 24%"}, {"frequency_cm-1": 62, "symmetry": "A1", "area_percent_of_strongest": null, "kinetic_energy_and_motion": "Sr 54%, S 23%, In 19%"}, {"frequency_cm-1": 66, "symmetry": "A2", "area_percent_of_strongest": null, "kinetic_energy_and_motion": "In 47%, Sr 27%, S 26%"}, {"frequency_cm-1": 68, "symmetry": "B2", "area_percent_of_strongest": null, "kinetic_energy_and_motion": "Sr 57%, Sb 30%"}, {"frequency_cm-1": 70, "symmetry": "A1", "area_percent_of_strongest": null, "kinetic_energy_and_motion": "Sr 41%, In 32%, S 15%"}, {"frequency_cm-1": 71, "symmetry": "A2", "area_percent_of_strongest": null, "kinetic_energy_and_motion": "Sr 55%, In 29%"}, {"frequency_cm-1": 72, "symmetry": "B1", "area_percent_of_strongest": null, "kinetic_energy_and_motion": "In 60%, Sr 22%, S 17%"}, {"frequency_cm-1": 79, "symmetry": "B2", "area_percent_of_strongest": null, "kinetic_energy_and_motion": "Sr 44%, Sb 26%, S 15%"}, {"frequency_cm-1": 83, "symmetry": "B1", "area_percent_of_strongest": null, "kinetic_energy_and_motion": "S 41%, Sr 30%, Sb 26%"}, {"frequency_cm-1": 83, "symmetry": "A2", "area_percent_of_strongest": null, "kinetic_energy_and_motion": "Sr 82%"}, {"frequency_cm-1": 85, "symmetry": "B2", "area_percent_of_strongest": null, "kinetic_energy_and_motion": "In 60%, S 23%, Sr 17%"}, {"frequency_cm-1": 93, "symmetry": "A1", "area_percent_of_strongest": null, "kinetic_energy_and_motion": "S 39%, Sr 34%, Sb 22%"}, {"frequency_cm-1": 95, "symmetry": "B1", "area_percent_of_strongest": null, "kinetic_energy_and_motion": "Sr 94%"}, {"frequency_cm-1": 95, "symmetry": "B2", "area_percent_of_strongest": null, "kinetic_energy_and_motion": "In 41%, Sr 30%, S 22%"}, {"frequency_cm-1": 99, "symmetry": "A1", "area_percent_of_strongest": null, "kinetic_energy_and_motion": "Sr 48%, Sb 24%"}, {"frequency_cm-1": 102, "symmetry": "B2", "area_percent_of_strongest": null, "kinetic_energy_and_motion": "Sr 47%, S 25%, Sb 17%"}, {"frequency_cm-1": 106, "symmetry": "A2", "area_percent_of_strongest": null, "kinetic_energy_and_motion": "S 82%"}, {"frequency_cm-1": 112, "symmetry": "B2", "area_percent_of_strongest": null, "kinetic_energy_and_motion": "Sr 63%, Sb 28%"}, {"frequency_cm-1": 120, "symmetry": "A1", "area_percent_of_strongest": null, "kinetic_energy_and_motion": "Sr 46%, S 23%, In 19%"}, {"frequency_cm-1": 127, "symmetry": "A1", "area_percent_of_strongest": null, "kinetic_energy_and_motion": "Sr 71%, S 27%"}, {"frequency_cm-1": 142, "symmetry": "B2", "area_percent_of_strongest": null, "kinetic_energy_and_motion": "Sr 54%, S 25%, Sb 18%"}, {"frequency_cm-1": 152, "symmetry": "A1", "area_percent_of_strongest": null, "kinetic_energy_and_motion": "S 65%, Sb 16%, Sr 16%"}, {"frequency_cm-1": 154, "symmetry": "B2", "area_percent_of_strongest": null, "kinetic_energy_and_motion": "S 63%, Sr 23%"}, {"frequency_cm-1": 163, "symmetry": "B1", "area_percent_of_strongest": null, "kinetic_energy_and_motion": "S 97%"}, {"frequency_cm-1": 167, "symmetry": "A2", "area_percent_of_strongest": null, "kinetic_energy_and_motion": "S 88%"}, {"frequency_cm-1": 169, "symmetry": "B2", "area_percent_of_strongest": null, "kinetic_energy_and_motion": "S 83%"}, {"frequency_cm-1": 170, "symmetry": "A1", "area_percent_of_strongest": null, "kinetic_energy_and_motion": "S 57%, Sb 23%, Sr 20%"}, {"frequency_cm-1": 177, "symmetry": "A1", "area_percent_of_strongest": null, "kinetic_energy_and_motion": "S 76%"}, {"frequency_cm-1": 178, "symmetry": "A2", "area_percent_of_strongest": null, "kinetic_energy_and_motion": "S 87%"}, {"frequency_cm-1": 179, "symmetry": "B1", "area_percent_of_strongest": null, "kinetic_energy_and_motion": "S 79%, Sr 20%"}, {"frequency_cm-1": 185, "symmetry": "B2", "area_percent_of_strongest": null, "kinetic_energy_and_motion": "S 91%"}, {"frequency_cm-1": 205, "symmetry": "A1", "area_percent_of_strongest": null, "kinetic_energy_and_motion": "S 83%"}, {"frequency_cm-1": 207, "symmetry": "A2", "area_percent_of_strongest": null, "kinetic_energy_and_motion": "S 97%; stretches Sb–S"}, {"frequency_cm-1": 210, "symmetry": "B2", "area_percent_of_strongest": null, "kinetic_energy_and_motion": "S 85%"}, {"frequency_cm-1": 216, "symmetry": "B1", "area_percent_of_strongest": null, "kinetic_energy_and_motion": "S 99%; stretches Sb–S"}, {"frequency_cm-1": 232, "symmetry": "B2", "area_percent_of_strongest": null, "kinetic_energy_and_motion": "S 86%"}, {"frequency_cm-1": 235, "symmetry": "A1", "area_percent_of_strongest": null, "kinetic_energy_and_motion": "S 91%"}, {"frequency_cm-1": 246, "symmetry": "A1", "area_percent_of_strongest": null, "kinetic_energy_and_motion": "S 94%; stretches Sb–S"}, {"frequency_cm-1": 256, "symmetry": "B2", "area_percent_of_strongest": null, "kinetic_energy_and_motion": "S 93%"}, {"frequency_cm-1": 275, "symmetry": "A1", "area_percent_of_strongest": null, "kinetic_energy_and_motion": "S 89%; stretches In–S"}, {"frequency_cm-1": 280, "symmetry": "B2", "area_percent_of_strongest": null, "kinetic_energy_and_motion": "S 91%; stretches In–S"}, {"frequency_cm-1": 286, "symmetry": "A1", "area_percent_of_strongest": null, "kinetic_energy_and_motion": "S 80%, In 18%; stretches In–S"}, {"frequency_cm-1": 290, "symmetry": "B2", "area_percent_of_strongest": null, "kinetic_energy_and_motion": "S 84%"}, {"frequency_cm-1": 310, "symmetry": "A1", "area_percent_of_strongest": null, "kinetic_energy_and_motion": "S 86%; stretches Sb–S"}, {"frequency_cm-1": 311, "symmetry": "B2", "area_percent_of_strongest": null, "kinetic_energy_and_motion": "S 87%; stretches Sb–S"}, {"frequency_cm-1": 311, "symmetry": "B1", "area_percent_of_strongest": null, "kinetic_energy_and_motion": "S 83%, In 17%; stretches In–S"}, {"frequency_cm-1": 313, "symmetry": "A2", "area_percent_of_strongest": null, "kinetic_energy_and_motion": "S 84%, In 16%; stretches In–S"}, {"frequency_cm-1": 341, "symmetry": "A1", "area_percent_of_strongest": null, "kinetic_energy_and_motion": "S 85%; stretches In–S"}, {"frequency_cm-1": 360, "symmetry": "B2", "area_percent_of_strongest": null, "kinetic_energy_and_motion": "S 80%, In 20%; stretches In–S"}], "optical_modes_by_where_symmetry_allows_them": {"Raman": "9A2", "Raman and infrared": "17A1 + 8B1 + 17B2"}, "mean_electronic_permittivity": 6.73}, "ground_state": {"method": "r²SCAN+rVV10", "program": "dft", "energy_above_hull_meV_per_atom": 14, "magnetic_order": "none"}, "notes_on_the_results": {"notes": ["Its lines under 50 cm⁻¹ aren't counted among the strongest, in the shares or in the efficiencies. They lie close to the laser's own line, and their areas go nearly as the inverse square of an unsure frequency. As calculated, and in percent of the strongest line above 50 cm⁻¹, the area is 10 at 49 cm⁻¹.", "By the unsettled areas, the line of largest area above 50 cm⁻¹, at 275 cm⁻¹ and of symmetry A1, has an efficiency of 1528 × 10⁻⁹ per cm and steradian, and 17% of the area of all the transverse lines above 50 cm⁻¹. Together, they have 8783 × 10⁻⁹ per cm and steradian.", "No strongest line or area counts as a value, since the structure is unstable as calculated.", "In the vibration at 275 cm⁻¹, with the largest move of an atom taken as 0.1 Å, the first-order changes of length include −0.02 to +0.12 Å for In–S (2.42 to 2.54 Å long, and changing most at 2.54), −0.01 to +0.02 Å for Sb–S (2.47 to 2.89 Å long) and −0.09 to +0.01 Å for Sr–S (3.01 to 3.42 Å long, and changing most at 3.30).", "For the three strongest lines above 50 cm⁻¹ by the unsettled areas, the sites with at least 15% of the kinetic energy are: S3 (75%) in the A1 line at 275 cm⁻¹; S4 (74%) in the A1 line at 310 cm⁻¹; S5 (81%) in the A1 line at 341 cm⁻¹. An element's sites are numbered in the structure's order.", "With a least direct gap of only 2.02 eV in r²SCAN+rVV10, the Raman strengths are rough, and in our test a gap of 1.2 eV gave ZnO the wrong strongest line. They grow fast as a gap narrows, so any error in the gap shows in them, and a laser of 2.33 eV that is near the real gap, or above it, gives other strengths, by resonance.", "An imaginary frequency means that in r²SCAN+rVV10 the crystal would distort along that vibration. Moving the atoms along the vibration at 64i cm⁻¹ would lower the space group to Cc."]}, "run_times": {"this_property": ["r²SCAN+rVV10 finite-difference Γ-point phonons with their ground state (18 atoms, 40 k-points): 2.7 min on 16 vCPUs (AMD EPYC).", "r²SCAN DFPT permittivity and Born charges with their ground state (18 atoms, 40 k-points, further k-points of its own for the field's response): 63 s on 16 vCPUs (AMD EPYC).", "r²SCAN DFPT Raman tensors and χ⁽²⁾ with their ground state (18 atoms, 24 k-points, 384-point k-mesh for the density and further k-points of its own for the field's response): 13 min on 16 vCPUs (Intel Xeon).", "Together these used 4.5 vCPU-hours."]}}